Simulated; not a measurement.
{"formula": "Y2Fe3Rh", "space_group": "P6_3/mmc", "property": "orbital make-up of the electronic states", "method": {"name": "r²SCAN, with Löwdin's projections of the states", "program": "our DFT code", "known_error": "In our tests on 61 crystals, our DFT code and VASP agreed within 0.05 eV on a centre and 1 point on a share nine times in ten, but another choice of orbitals often changes a share by 10 to 60% of itself, and typically moves a centre by 0.1 eV, or by 0.3 for an early metal's d and 0.7 for a metal's p."}, "notes": ["Our DFT code projects the states on free atoms' orbitals, made orthogonal by Löwdin's method, and our own script averages over energy, so counts and shares are approximate.", "A shell's centre is the mean energy of the middle 80% of its filled states, over all its element's atoms, and its marks are the means around their 10% and 90% points. Its count includes its share of the bonds, so a formally empty shell has one too.", "Energies are from the Fermi level, and states are counted down to −12 eV, or −17 for Y 4d. A shell may have gaps between its marks, so its centre is a mean and needn't be a level. Weight in a distant band can pull a mark far out, and the centre too.", "Densities of states are of both spins, and are converged to about 5%, except beside narrow peaks and in dips. Those at the Fermi level are averaged over about 0.1 eV, so beside a steep edge they take in its tail.", "The rest of the states lies in shells that aren't named, such as most elements' outer s, or in no orbital, as between the atoms. Most metals' empty p shells aren't projected on, so their neighbours' counts and shares take in part of that weight.", "The d shell of Y is wide enough to take in part of the neighbours' states, so its weight in the filled states and at the Fermi level can be too high.", "The remaining notes are on the crystal's structure and ground state.", "r²SCAN puts the magnetic metals Cr, Fe and Co too low in energy beside many of their compounds, so one that has been made can seem unstable, most of all where that element is among its competing phases.", "r²SCAN can give a metal moments that are too large, or that the real one lacks, and can choose the wrong order."], "structure": {"cell": {"a": 5.194, "c": 8.831}, "sites": [["Y", "4f", "1/3", "2/3", 0.0635], ["Fe", "6h", 0.8329, 0.6658, 0.25], ["Rh", "2a", 0, 0, 0]], "relaxed_in": "r²SCAN", "starting_structure": "a calculated one from the Alexandria database"}, "values": {"filled_shells": {"Y 4d": {"electrons_per_atom": 2.3, "centre_eV": -2.07, "lower_mark_eV": -4.2, "upper_mark_eV": -0.4}, "Fe 3d": {"electrons_per_atom": 6.7, "centre_eV": -2.59, "lower_mark_eV": -4.1, "upper_mark_eV": -0.7}, "Rh 4d": {"electrons_per_atom": 8.4, "centre_eV": -2.73, "lower_mark_eV": -4.1, "upper_mark_eV": -1.4}}, "states_at_the_fermi_level_per_eV_per_atom": 0.62, "mean_states_per_eV_per_atom_in_ranges_from_the_fermi_level": {"−1.5 to 0 eV": 1.06, "−0.3 to 0 eV": 0.67, "0 to 0.3 eV": 0.64, "0 to 1.5 eV": 0.83}, "shares_at_the_fermi_level_percent": {"Fe 3d": 50, "Y 4d": 24, "Rh 4d": 7, "the rest": 19}, "states_at_the_fermi_level_per_eV_per_atom_of_its_element": {"Y 4d": 0.45, "Fe 3d": 0.62, "Rh 4d": 0.26}}, "ground_state": {"method": "r²SCAN", "program": "our DFT code", "energy_above_hull_meV_per_atom": 119, "magnetic_order": "ferromagnetic"}, "notes_on_the_results": {"notes": ["Within 1.5 eV of the Fermi level the density of states, per eV and atom and averaged over about 0.1 eV, is highest (1.48) at −0.75 eV. Within 1.5 eV of the Fermi level it is lowest (0.61) at −0.05 eV."]}, "run_times": {"this_property": ["Our DFT code, r²SCAN single point with density of states (12 atoms, 256 k-points, 1,800-point k-mesh for the density of states, spin-polarised): 70 s on 16 vCPUs (Intel Xeon)."]}}